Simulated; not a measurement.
{"formula": "Ca2PtGe3", "space_group": "P6/mmm", "property": "core-level binding energy in X-ray photoemission", "of": {"line": "Ge 3d5/2"}, "method": {"name": "HSE06 without the valence electrons' spin–orbit coupling, with a core electron lifted to the Fermi level on one atom in a supercell of 48 atoms, and the valence electrons relaxed (ΔSCF)", "program": "dft", "known_error": "In our tests without moments, this calculation in HSE06 put 15 measured lines of elements past Ti too low by 0.4 to 2.8 eV, so only differences between one element's crystals should be set against measurements."}, "notes": ["The energies are the calculation's own, with no measured line to set their scale. In the supercell, the DFT code's search for a lower state of the electrons was off. Satellites, vibrations and surfaces are left out."], "structure": {"cell": {"a": 8.456, "c": 4.23}, "sites": [["Ca", "1a", 0, 0, 0], ["Ca", "3f", 0.5, 0, 0], ["Pt", "2d", "1/3", "2/3", 0.5], ["Ge", "6m", 0.1672, 0.3344, 0.5]], "relaxed_in": "r²SCAN", "starting_structure": "a calculated one from the Open Quantum Materials Database"}, "values": {"binding_energy_from_the_fermi_level_eV": 28.49, "counted_from": "the Fermi level"}, "ground_state": {"method": "r²SCAN", "program": "dft", "energy_above_hull_meV_per_atom": 0, "magnetic_order": "none"}, "notes_on_the_results": {"notes": ["The same calculation in plain r²SCAN gives 29.34 eV. Part of that difference is the core's own, and alike in all of the element's crystals."]}, "run_times": {"this_property": ["HSE06 single point (12 atoms, 128 k-points): 45 s on 16 vCPUs (AMD EPYC).", "HSE06 ΔSCF core-level binding energy from a ground state and a spin-polarised core-hole run (48 atoms, 30 k-points): 95 min on 32 vCPUs (AMD EPYC).", "r²SCAN single point (12 atoms, 120 k-points): 15 s on 16 vCPUs (AMD EPYC).", "r²SCAN ΔSCF core-level binding energy from a ground state and a spin-polarised core-hole run (48 atoms, 30 k-points): 8.0 min on 16 vCPUs (AMD EPYC).", "Together these used 53 vCPU-hours."]}}